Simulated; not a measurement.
{"formula": "UPtSn", "space_group": "P-62m", "property": "Bader charges", "method": {"name": "r²SCAN, with Bader's analysis of the density", "program": "our DFT code", "known_error": "In our tests on over 100 crystals, our DFT code's and VASP's mean charges of an element differed by 0.01 e in the median, and by about 0.3 e at most, in perchlorates, where our DFT code's match a calculation with all the electrons."}, "notes": ["Sites are numbered by element in the order of the structure's list, and are given only where an element's atoms differ by 0.05 e or more.", "A Bader charge is not an oxidation state: in a salt it's usually smaller, and in an alloy it also counts how the atoms share the space.", "Our own script averages the atoms' charges, and gives any maximum of the density on a bond between two like atoms of a non-metal or metalloid to those atoms.", "Electrons between the atoms, as in an electride, count as an atom's unless the density has a maximum there.", "The values leave out spin–orbit coupling.", "The remaining notes are on the crystal's structure and ground state.", "A partly filled 5f shell has several states in r²SCAN, and a calculation can end in one that is up to 0.1 eV per atom above the lowest, with another gap and another ranking of the magnetic orders. In our tests, r²SCAN's volumes for metals with moments on uranium ran from 4% too small to 7% too large.", "DFT can miss strong correlation in the 5f bands of uranium, so the real states at the Fermi level may be quite different.", "r²SCAN can give a metal moments that are too large, or that the real one lacks, and can choose the wrong order."], "caution": "The crystal's structure or ground state is in some doubt; see the notes after the results.", "structure": {"cell": {"a": 7.549, "c": 4.129}, "sites": [["U", "3f", 0.4081, 0, 0], ["Pt", "1a", 0, 0, 0], ["Pt", "2d", "1/3", "2/3", 0.5], ["Sn", "3g", 0.7468, 0, 0.5]], "relaxed_in": "r²SCAN", "starting_structure": "a calculated one from the Materials Project"}, "values": {"mean_charges_e": {"U": 1.53, "Pt": -1.59, "Sn": 0.07}, "charges_of_unlike_sites_e": {"Pt1": -1.47, "Pt2": -1.66}, "mean_basin_volumes_Å3": {"U": 21.6, "Pt": 24.8, "Sn": 21.5}}, "ground_state": {"method": "r²SCAN", "program": "our DFT code", "energy_above_hull_meV_per_atom": 16, "magnetic_order": "antiferromagnetic"}, "notes_on_the_results": {"notes": ["The remaining notes are on the crystal's structure and ground state.", "The crystal lies 16 meV per atom above another structure of this formula, a measured one (COD 1522661) in space group F-43m.", "The ground state's moments on uranium are the spins alone, without the orbital moments that spin–orbit coupling brings. The real moments on uranium, and their order, may be quite different, and in many such metals they vanish.", "In its magnetic order, a distortion shifts atoms by up to 0.04 Å, which is averaged out in the structure that is given.", "Spin–orbit coupling takes the ground state's density of states at the Fermi level from 0.52 to 0.70 per eV per atom. So large a change may come from a sharp peak, and is then unreliable."]}, "run_times": {"this_property": ["Our DFT code, r²SCAN single point with Bader charges (18 atoms, 294 k-points, spin-polarised): 5.4 min on 16 vCPUs (AMD EPYC)."]}}